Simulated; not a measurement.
{"formula": "LaBr3", "space_group": "P6_3/m", "property": "relaxed structure and ground state", "method": {"name": "rev-vdW-DF2", "program": "VASP 6.6.1", "in_general": "The crystal is relaxed with density functional theory in VASP, a plane-wave PAW code, using rev-vdW-DF2, a nonlocal van der Waals functional, with spin. DFT starts from a learned potential's guess (PET-MAD or PET-OMat) where that lies near the starting structure, and from the starting structure too where the guess goes far. A few collinear magnetic orders are tried wherever a moment survives, and the relaxation keeps the starting symmetry unless such an order lowers it. All this is at 0 K, for perfectly ordered crystals, without zero-point energy, spin–orbit coupling or a Hubbard U. VASP gives the energies, forces and stresses, and our own optimiser moves the atoms and the cell, with the stress corrected for the finite cutoff."}, "values": {"volume_Å3_per_atom": 30.74, "density_g_per_cm3": 5.11, "formation_energy_eV_per_atom": -2.07, "band_gap_eV": 3.0, "least_direct_gap_eV": 3.03, "magnetic_order": "none"}, "structure": {"cell": {"a": 7.94, "c": 4.504}, "sites": [["La", "2c", "1/3", "2/3", 0.25], ["Br", "6h", 0.3827, 0.0856, 0.25]], "relaxed_in": "rev-vdW-DF2", "starting_structure": "a measured one from the Crystallography Open Database", "before_relaxation": {"space_group": "P6_3/m", "cell": {"a": 7.965, "c": 4.512}, "sites": [["La", "2c", "1/3", "2/3", 0.25], ["Br", "6h", 0.3851, 0.0863, 0.25]]}}, "measured": ["Measured at an unlisted temperature: a = 7.965 Å and c = 4.512 Å (Krämer et al., Zeitschrift für anorganische und allgemeine Chemie 575, 61, 1989; COD 1540318). The relaxed volume is 0.8% smaller. In the measured cell, the relaxed fractional coordinates put every atom within 0.02 Å of its measured place."], "notes_on_the_results": {"notes": ["Relaxed LaBr₃: space group P6_3/m, 8 atoms in the primitive cell, 30.74 Å³ per atom, 5.11 g/cm³", "Neighbours: La has 9 Br (6 at 3.10 and 3 at 3.15 Å) [LaBr₉ tricapped trigonal prism]. Br has 3 La (2 at 3.10 and 1 at 3.15 Å).", "Formation energy: −2.070 eV per atom, from double hcp La (space group P6_3/mmc) and solid Br₂ (space group Cmce).", "Magnetism: no moments survive from a start with parallel spins.", "Band gap (rev-vdW-DF2): 3.00 eV, indirect, from Γ to A. The least direct gap is 3.03 eV, at Γ."]}, "run_times": {"this_calculation": ["VASP, rev-vdW-DF2 single point, 2 runs (8 atoms): 37 s (112 k-points) and 50 s (36 k-points, spin-polarised, light settings) on 16 vCPUs (AMD EPYC).", "The learned potential PET-OMat, finite-difference Hessian to precondition DFT's relaxation (8 atoms): 8 s on 4 vCPUs (AMD EPYC).", "VASP, rev-vdW-DF2 relaxation (8 atoms, 36 k-points, 4 steps): 1.9 min on 16 vCPUs (AMD EPYC).", "VASP, rev-vdW-DF2 single point with band energies (8 atoms, 45 k-points, bands at 69 k-points): 87 s on 16 vCPUs (AMD EPYC).", "Together these used 78 vCPU-minutes."]}}